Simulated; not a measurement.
{"formula": "Ce4Sb3", "space_group": "I-43d", "property": "Mössbauer parameters", "of": {"nucleus": "121Sb"}, "method": {"name": "r²SCAN+rVV10", "program": "dft", "known_error": "In our tests its isomer shifts missed 16 measured ones by 0.5 mm/s on average, and its quadrupole couplings missed 83 measured ones of various elements, three of them Sb's, by 10% in the median."}, "notes": ["The parameters are for atoms at rest. Velocities are for the γ ray of 37.13 keV. The coupling is eQVzz, for the ground level's tabulated quadrupole moment Q of −543 mb (Stone, IAEA, INDC(NDS)-0833, 2021).", "The hyperfine field rests on the calculated magnetic order, leaves out its orbital and dipolar parts, and isn't given as a value. At Sb in Pd₂MnSb it was 15% too large (Phys. Rev. C 13, OSTI 7362589).", "The isomer shift is against InSb, from the density at the nucleus by a straight line that is fitted to the measured shifts of 16 sites. In our tests that line put InSb itself at +0.47 mm/s, and not at zero. How well it ranks similar crystals hasn't been tested.", "Spin–orbit coupling is left out, which can move the gradients at and beside Ce and Sb. In our tests it moved some heavy elements' by next to nothing, and Bi's in Bi₂Se₃ by over half.", "The gradients are those of the magnetic state, whose order, uneven filling of the orbitals or slight distortion can give a site a gradient or an asymmetry that the structure's symmetry forbids.", "The remaining notes are on the crystal's structure and ground state.", "r²SCAN leaves the 4f electron of trivalent Ce at the Fermi level, which can make an insulator a metal. A partly filled 4f shell has several states in r²SCAN, and a calculation can end in one that is up to 0.1 eV per atom above the lowest.", "r²SCAN+rVV10 can give a metal moments that are too large, or that the real one lacks, and can choose the wrong order."], "caution": "The crystal's structure or ground state is in some doubt; see the notes after the results.", "structure": {"cell": {"a": 9.579}, "sites": [["Ce", "16c", 0.0721, 0.0721, 0.0721], ["Sb", "12a", 0.375, 0, 0.25]], "relaxed_in": "r²SCAN+rVV10", "starting_structure": "a calculated one from the Materials Project"}, "values": {"sites": {"Sb": {"isomer_shift_mm_per_s": 1.31, "quadrupole_coupling_mm_per_s": -2.72, "Vzz_1e21_V_per_m2": 6.19, "asymmetry": 0, "Vzz_axis": "along ⟨100⟩", "contact_hyperfine_field_T": null}}}, "ground_state": {"method": "r²SCAN+rVV10", "program": "dft", "energy_above_hull_meV_per_atom": 0, "magnetic_order": "ferromagnetic", "kind_of_order_is_decided_in_this_method": false}, "notes_on_the_results": {"notes": ["At Sb the calculation gives a contact hyperfine field of −13.0 T, counted as positive along the crystal's net spin moment.", "By Löwdin's projections, Sb's valence shell holds 1.51 s and 3.81 p electrons, of which the p orbital along the axis of Vzz holds 1.26 electrons, and the two across it 1.27 each on average. These counts move charge from anions to cations, so they compare only between sites with like neighbours, and to about 0.03 electron. In our tests an imbalance of under 0.2 electron followed the gradient poorly. In a few test crystals an s electron was worth about −19 mm/s of shift, and a p electron +1.", "The remaining notes are on the crystal's structure and ground state.", "The magnetic order is undecided, since the states that were compared may fill their orbitals differently."]}, "run_times": {"this_property": ["r²SCAN+rVV10 single point with electric field gradients, 2 runs (14 atoms, spin-polarised): 5.7 min (6×6×6 k-mesh) and 7.8 min (8×8×8 k-mesh) on 16 vCPUs (AMD EPYC).", "r²SCAN+rVV10 single point (14 atoms, 6×6×6 k-mesh, spin-polarised): 6.2 min on 16 vCPUs (AMD EPYC).", "Together these used 5.2 vCPU-hours."]}}